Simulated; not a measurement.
{"formula": "Ca3V2O8", "space_group": "C2/m", "property": "core-level shift in X-ray photoemission", "of": {"line": "O 1s", "reference": "IrO₂, in space group 136"}, "method": {"name": "r²SCAN without spin–orbit coupling, with a core electron taken out of one atom in a supercell of 52 atoms, and the valence electrons relaxed (ΔSCF). Our own script subtracts the reference crystal's result", "program": "VASP 6.6.1, with our DFT code and pydefect 0.10.1 for a charged supercell's images", "known_error": "In our tests on 16 lines of oxides with a gap, 11 shifts were 0.4 to 1.5 eV above the measured ones, by 1.1 on average, and the others, which were Ti's and those of the narrow-gap Bi₂O₂Se, were up to 0.8 below them."}, "notes": ["The hole leaves the supercell charged. The screening part includes a correction of +0.64 eV for its periodic images, with the electrons' permittivity of 3.6 to 3.8 that our DFT code gives in r²SCAN.", "Counted from the valence band's top, as the known error's measurements of such crystals are too, a shift tells as much of that top as of the atom's charge. Counted from the Fermi level, as most spectra are, the line would lie higher by up to that top's real distance from the conduction band. The top is r²SCAN's, whose error differs between kinds of state, so a small shift between two crystals with unlike tops may be the functional's.", "The sites of O are numbered as the structure lists them, and a value without a site is the mean over its atoms.", "A positive shift is a higher binding energy than the reference's. The initial-state part is from the level's depth in the ground state, and the screening part is positive where the hole is screened less well than in the reference. Satellites, vibrations and surfaces are left out.", "The level's depth is from the crystal's own cell, and the screening part from two runs of the supercell with the same settings, with the hole and without. There the hole's atom is a species of its own, and the others may have softer PAW files.", "The reference was calculated at its measured structure.", "The remaining notes are on the crystal's structure and ground state.", "In our tests on thirteen oxides of pentavalent V, the gap in r²SCAN was from 13% narrower than the measured one to 30% wider, and more often wider."], "values": {"binding_energy_from_the_valence_band_top_eV": 527.83, "binding_energy_shift_eV": -2.17, "initial_state_part_eV": -3.61, "screening_part_eV": 1.45, "binding_energy_from_the_valence_band_top_by_site_eV": {"O1": 527.91, "O2": 527.76, "O3": 527.83}, "binding_energy_shift_by_site_eV": {"O1": -2.09, "O2": -2.24, "O3": -2.17}, "initial_state_part_by_site_eV": {"O1": -3.54, "O2": -3.63, "O3": -3.64}, "screening_part_by_site_eV": {"O1": 1.44, "O2": 1.39, "O3": 1.48}, "counted_from": "the valence band's top", "reference_counted_from": "the Fermi level"}, "structure": {"cell": {"a": 9.819, "b": 5.498, "c": 6.838, "beta": 114.37}, "sites": [["Ca", "2a", 0, 0, 0], ["Ca", "4i", 0.1763, 0, 0.5851], ["V", "4i", 0.3943, 0, 0.2079], ["O", "4i", 0.2577, 0, 0.3055], ["O", "4i", 0.3177, 0, 0.9387], ["O", "8j", -0.0013, 0.2407, 0.2947]], "relaxed_in": "r²SCAN", "starting_structure": "a calculated one from the Materials Project"}, "ground_state": {"method": "r²SCAN", "program": "our DFT code", "energy_above_hull_meV_per_atom": 0, "magnetic_order": "none"}, "run_times": {"this_property": ["Our DFT code, r²SCAN DFPT permittivity and Born charges with their ground state (13 atoms, 60 k-points): 1.7 min on 16 vCPUs (AMD EPYC).", "pydefect, image-charge correction: 2 s on 4 vCPUs (AMD EPYC).", "Its runs, timed or not, include those on its reference."]}}